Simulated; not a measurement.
{"formula": "C16H13NO3", "space_group": "P-1", "property": "refractive index and optical absorption", "method": {"name": "r²SCAN+rVV10 by independent particles, moved to HSE06's gap, without excitons, local fields, phonons or spin–orbit coupling", "program": "dft", "known_error": "In our tests on three crystals of molecules or rare-gas atoms the refractive index was 6 to 9% too high, partly because their relaxed cells are denser than the measured ones."}, "notes": ["Local fields, which are strong in a molecule or a molecular ion, would lower the index most along its bonds, and can halve the birefringence, though they hardly changed a carbonate's.", "The onsets rest on HSE06's gap, which is too narrow in such crystals, and leave out excitons, which lower a real edge and so take back much of that error, or reverse it. In our two tests, that gap lay 0.3 and 0.4 eV above the measured edge of absorption.", "Coordinates of k are in the reciprocal axes of the conventional cell."], "caution": "Some of these results are doubtful; see the notes after them.", "structure": {"cell": {"a": 6.941, "b": 7.533, "c": 11.549, "alpha": 82.52, "beta": 79.81, "gamma": 86.8}, "sites": [["C", "2i", 0.0095, 0.0298, 0.2319], ["C", "2i", 0.0127, 0.0748, 0.6553], ["C", "2i", 0.0562, 0.2246, 0.0103], ["C", "2i", 0.0656, 0.3259, 0.8956], ["C", "2i", 0.0922, 0.4959, 0.257], ["C", "2i", 0.1054, 0.598, 0.14], ["C", "2i", 0.13, 0.7947, 0.9122], ["C", "2i", 0.1459, 0.8387, 0.3852], ["C", "2i", 0.2025, 0.0452, 0.1621], ["C", "2i", 0.2211, 0.1446, 0.0501], ["C", "2i", 0.2627, 0.325, 0.3962], ["C", "2i", 0.2874, 0.6185, 0.0613], ["C", "2i", 0.2999, 0.7105, 0.951], ["C", "2i", 0.3353, 0.8534, 0.3155], ["C", "2i", 0.3634, 0.9556, 0.2075], ["C", "2i", 0.4727, 0.2783, 0.4077], ["H", "2i", 0.1274, 0.7581, 0.4713], ["H", "2i", 0.1592, 0.0835, 0.6038], ["H", "2i", 0.1795, 0.206, 0.3963], ["H", "2i", 0.1867, 0.4015, 0.4659], ["H", "2i", 0.2163, 0.4201, 0.7533], ["H", "2i", 0.3637, 0.1592, -0.0056], ["H", "2i", 0.4177, 0.5592, 0.0922], ["H", "2i", 0.4374, 0.7224, 0.8899], ["H", "2i", 0.4592, 0.7819, 0.347], ["H", "2i", 0.477, 0.1799, 0.4855], ["H", "2i", 0.4495, 0.6043, 0.5817], ["H", "2i", 0.4481, 0.781, 0.6691], ["H", "2i", 0.5096, 0.9682, 0.1562], ["O", "2i", 0.0635, 0.5314, 0.6736], ["O", "2i", 0.2404, 0.3429, 0.8268], ["O", "2i", 0.2645, 0.4331, 0.2826], ["N", "2i", 0.1504, 0.8904, 0.8051]], "relaxed_in": "r²SCAN+rVV10", "starting_structure": "a measured one from the Crystallography Open Database"}, "values": {"refractive_index_at_long_wavelengths": 1.95, "electronic_permittivity": 3.8, "refractive_index_at_589_nm": 2.1, "refractive_index_at_589_nm_by_polarisation": {"at 28° from b": 1.55, "at 29° from a": 2.09, "at 40° from c": 2.55}, "birefringence_at_long_wavelengths": 0.773, "birefringence_at_589_nm": 0.996, "abbe_number": null, "onset_of_direct_absorption_at_1_per_μm_eV": 2.62, "onset_above_band_gap_eV": 0.06, "onset_of_direct_absorption_at_10_per_μm_eV": 2.69, "direct_absorption_at_589_nm_per_μm": 0, "efficiency_of_an_ideal_solar_cell_0.5_μm_thick_by_direct_absorption_percent": 8.6}, "ground_state": {"method": "r²SCAN+rVV10", "program": "dft", "energy_above_hull_meV_per_atom": 181, "magnetic_order": "none"}, "notes_on_the_results": {"notes": ["Every transition is moved up by 0.61 eV, which makes the least direct gap 2.62 eV, as in HSE06. The band gap in HSE06 is 2.56 eV, and without phonons nothing is absorbed between the two.", "The transition across r²SCAN+rVV10's least direct gap, at a point near k = (0.01, 0.5, 0.26), is weak: its Kane energy 2|p|²/m is 0.28 eV, as a mean over polarisations. The first transition at that point whose mean Kane energy is 1 eV or more lies 1.12 eV higher. But absorption is strong just above that gap, so the transition across the least direct gap doesn't describe the edge.", "Some polarisation reaches 1 per μm at 2.62 eV, but from 3.28 to 3.57 eV none does, and only at 3.78 eV do they all. The first polarisation lies at 50° from c and the last at 33° from b, 63° apart. In between, the strongest absorption falls back to 0.00 per μm, at 3.39 eV.", "Up to 10 eV, the mean ε₂, smoothed by 0.1 eV, has 6 peaks, of which the lowest in energy and the most prominent are 1.2 at 2.8 eV, 11 at 4.1 eV, 2.2 at 5.2 eV and 2.1 at 6.0 eV.", "The mean index rises by 0.2659 from 656 to 486 nm, for an Abbe number of 4.2, which doesn't count, since the crystal absorbs at or near those wavelengths.", "Sunlight (AM1.5G) offers 5.5 mA/cm² above the band gap of 2.56 eV, of which a film 500 nm thick on a mirror, with no reflection at its front, absorbs 4.2 by direct transitions. With only the radiative loss of a perfect absorber with that gap, a film's efficiency would be 8.6%.", "A weaker band lies below the main absorption, and the onset at 1 per μm may be either's.", "The remaining notes are on the crystal's structure and ground state.", "Its volume ends 8% smaller than in the measured structure from which it began. The calculation leaves out thermal and zero-point expansion.", "In our tests on crystals of molecules, so narrow a gap in r²SCAN+rVV10 was typically 25 to 40% narrower than HSE06's, which may itself be too narrow."]}, "run_times": {"this_property": ["HSE06 single point with band energies (66 atoms, 18 k-points, bands at 7 k-points): 23 s on 32 vCPUs (AMD EPYC).", "r²SCAN+rVV10 single point with independent-particle optics (66 atoms, 32 k-points, 8-point k-mesh for the optics, 250 bands, k·p interpolation between the k-points): 23 s on 16 vCPUs (AMD EPYC).", "r²SCAN+rVV10 single point with independent-particle optics (66 atoms, 32 k-points, 1 k-point for the optics, 84 empty bands): 23 s on 16 vCPUs (AMD EPYC).", "Together these used 25 vCPU-minutes."]}}